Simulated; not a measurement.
{"formula": "Rb2K3IO6", "space_group": "C2/m", "property": "Bader charges", "method": {"name": "r²SCAN, with Bader's analysis of the density", "program": "our DFT code", "known_error": "In our tests on over 100 crystals, our DFT code's and VASP's mean charges of an element differed by 0.01 e in the median, and by about 0.3 e at most, in perchlorates, where our DFT code's match a calculation with all the electrons."}, "notes": ["A Bader charge is not an oxidation state: in a salt it's usually smaller, and in an alloy it also counts how the atoms share the space.", "Our own script averages the atoms' charges, and gives any maximum of the density on a bond between two like atoms of a non-metal or metalloid to those atoms.", "The values leave out spin–orbit coupling.", "The remaining notes are on the crystal's structure and ground state.", "The gap in r²SCAN is typically 20 to 30% too narrow, by our tests."], "structure": {"cell": {"a": 6.498, "b": 11.068, "c": 6.478, "beta": 112.6}, "sites": [["Rb", "4g", 0, 0.3221, 0], ["K", "2a", 0, 0, 0], ["K", "4h", 0, 0.1651, 0.5], ["I", "2d", 0, 0.5, 0.5], ["O", "4i", 0.3272, 0, 0.6799], ["O", "8j", 0.1899, 0.3776, 0.6875]], "relaxed_in": "r²SCAN", "starting_structure": "a calculated one from the Open Quantum Materials Database"}, "values": {"mean_charges_e": {"Rb": 0.84, "K": 0.83, "I": 3.52, "O": -1.28}, "mean_basin_volumes_Å3": {"Rb": 25.5, "K": 19.6, "I": 8.9, "O": 16.1}}, "ground_state": {"method": "r²SCAN", "program": "our DFT code", "energy_above_hull_meV_per_atom": 0, "magnetic_order": "none"}, "run_times": {"this_property": ["Our DFT code, r²SCAN single point with Bader charges (12 atoms, 192 k-points): 32 s on 4 vCPUs (Intel Xeon)."]}}